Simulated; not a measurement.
{"subject": "Diffusion of one Zr adatom on Ni(100)", "series": ["Adatoms on Ni(100), in which the adatom changes", "Zr adatoms on metals' fcc (100) faces, in which the substrate's metal changes"], "substrate": "The cell has Ni₈₀ and one adatom, in 10.05 × 10.05 Å at 90°, and is 23.0 Å high. It was cut from the fcc crystal (a = 3.554 Å in RPBE), with close-packed rows along x, and its lowest 32 atoms are held. In RPBE the slab's moments of over 0.3 μB are all parallel. The clean slab was relaxed in each semilocal method, also from one random shake, which found nothing lower by over 0.02 eV. No other reconstruction was tried, whatever the real face does.", "method": {"RPBE": "Plane-wave PAW in the DFT code, with a cutoff of 420 eV (the middle of a smooth one), 3 × 3 k-points centred on Γ, Gaussian smearing of 0.15 eV extrapolated to zero, and a dipole correction. Spin is collinear, with a free moment. Each site and saddle is converged to 0.03 eV/Å on DFT's own forces, and each saddle's DFT curvature along its path is negative or nearly zero, unless a doubt says otherwise. Forces had an SCF tolerance of 1e-6 eV an atom, which is looser than the default. Each energy had the default, and the program's search for lower electronic states. In a magnetic slab that search keeps the order of the slab's moments.", "r²SCAN+rVV10": "Converged in the same way at its own lattice constant (-2.5%), with a cutoff of 510 eV. RPBE's points didn't give its barriers, so it had a search of its own, from those paths.", "search": "The learned potential PET-OMat-S v1.0.0, corrected to this case's 21 RPBE points, proposed the structures. From 5 unlike places it found 1 site and traced 1 path between sites, and 2 exchanges with one surface atom, of which DFT followed the lowest if it came within about 0.6 eV of the hops. Every energy here is DFT's, but which sites a saddle joins, and the stability of each point in other directions, rest on that corrected potential.", "left_out": "The energies have no zero-point or thermal part, and no spin–orbit coupling. The cell is neutral, and the surface has no defects but those named."}, "known_errors": ["Against 87 measured barriers on flat faces, mostly of metals, r²SCAN+rVV10's median error is 26% (0.08 eV), more often too high than too low, which misses our mark of 20%. Between cases that share an adatom or a substrate and differ by over 0.1 eV, it has the right order in 169 of 186 pairs, with a mean error of 47% of the mean difference. The measurements have errors too, and those of different laboratories sometimes differ severalfold. On the 67 that all three have, the median errors are 25% in r²SCAN+rVV10, 26% in PBEsol and 19% in RPBE.", "Against 26 measured adsorption energies of metal atoms, nearly all on metals, r²SCAN+rVV10's median error is 26% (0.53 eV; always guessing the measured median gives 15%), and it binds too strongly in 21. That misses our mark of 10%.", "A harder search from other starts, begun on another potential, was made for 24 random cases of this sort. It changed none of 31 barriers by over 0.03 eV, and 2 more had a value in only one of the searches. Rearranged structures are only met by chance, and it met one over 0.1 eV below the usual search's lowest in 1 of those cases. In one its lowest site was 1.6 eV (20%) higher.", "In 15 random cases on flat metals, two more layers with a finer k-mesh and more vacuum changed barriers by a mean of 0.01 eV (2% of their mean size) and at most 0.03 eV, and adsorption energies by a mean of 0.04 eV (1% or less of their mean size) and at most 0.14 eV. In 1 case the larger cell gave no barrier. In one more the two cells' lowest sites were unlike structures, 2.8 eV apart.", "In 11 random cases on flat metals, a wider cell changed barriers by a mean of 0.01 eV (3% of their mean size) and at most 0.07 eV, and adsorption energies by a mean of 0.04 eV (1% of their mean size) and at most 0.11 eV. In one more the two cells' lowest sites were unlike structures, 1.1 eV apart."], "meanings": "An adsorption energy is from the clean slab and the free atom, and is negative where the atom binds. A barrier for hopping is the highest saddle on the lowest route that was found from the adatom's lowest site to a copy of it, less that site's energy. A structure counts as rearranged, and not as a site, if an atom of the slab has left its place, or if the adatom lies over 2 Å below where it would touch the slab from above (by covalent radii). In an exchange the adatom takes a surface atom's place, and that atom becomes the adatom. Its barrier also counts from the lowest site.", "doubts": ["Some of these results are doubtful; see the notes after them."], "energies_eV": {"barrier for hopping, in the easiest direction": {"RPBE": 0.562, "r²SCAN+rVV10": 0.491}, "barrier for exchange with a surface atom": {"RPBE": 0.976}, "adsorption energy": {"RPBE": -6.164, "r²SCAN+rVV10": -6.584}}, "rates_per_second": {"about": "At 25, 100, 250 and 400 °C, for crossing one copy of that saddle from the site that its barrier counts from, by transition-state theory with no tunnelling or recrossing. Every method takes RPBE's prefactors, which treat the adatom alone, on a held slab, as a quantum harmonic oscillator. The prefactors haven't been checked against measurements, and an error of 0.1 eV in a barrier changes a rate 49-fold at 25 °C and 5.6-fold at 400 °C.", "hopping, in the easiest direction": {"prefactor": "2.1e12, 2.1e12, 2.1e12, 2.1e12 (from vibrations of 2.9, 2.9 and 5.7 THz at the site, and 3.8 and 6.1 THz across the saddle)", "RPBE": "6.5e2, 5.3e4, 8.0e6, 1.3e8", "r²SCAN+rVV10": "1.0e4, 4.8e5, 3.8e7, 4.4e8"}, "exchange with a surface atom": {"prefactor": "2.1e12, 2.1e12, 2.1e12, 2.1e12 (assumed to be that for hopping in the easiest direction, so these rates may be tenfold off or more)", "RPBE": "6.6e-5, 1.4e-1, 8.2e2, 1.0e5"}}, "routes_in_RPBE": {"barrier for hopping, in the easiest direction": "Routes of this height span the whole plane. On the corrected potential one of them has 1 move, of 2.5 Å, and advances by (2.5, 0.0) Å.", "barrier for exchange with a surface atom": "On the corrected potential the Ni atom that is pushed out ends 2.8 Å from where the adatom was."}, "sites_and_saddles_in_RPBE": {"lowest site": {"place": "a fourfold hollow", "nearest_neighbours_A": "4 Ni at 2.43", "height_over_the_clean_slab's_outermost_atom_A": 1.66, "most_displaced_atom_of_the_slab": "Ni, by 0.05 Å", "adatom's_Bader_charge_e": 1.14, "adatom's_Hirshfeld_moment_muB_along_the_top_layer's": -0.31, "change_in_the_work_function_eV": -1.03, "atoms_around_the_adatom_A": "Zr 0.00 0.00 0.00; Ni 1.28 1.28 -1.62; Ni -1.28 1.28 -1.62; Ni 1.28 -1.29 -1.61; Ni -1.28 -1.29 -1.61; Ni 0.00 -0.01 -3.35"}, "saddle of the hop": {"energy_over_the_lowest_site_eV": 0.562, "place": "a bridge", "nearest_neighbours_A": "2 Ni at 2.24", "height_over_the_clean_slab's_outermost_atom_A": 1.65, "most_displaced_atom_of_the_slab": "Ni, by 0.18 Å", "adatom's_Bader_charge_e": 1.15, "adatom's_Hirshfeld_moment_muB_along_the_top_layer's": -0.35, "change_in_the_work_function_eV": -0.99, "adatom's_rough_share_of_the_motion_along_the_path": 0.96, "atoms_around_the_adatom_A": "Zr 0.00 0.00 0.00; Ni 1.41 0.00 -1.74; Ni -1.41 0.00 -1.74; Ni -1.24 2.45 -1.58; Ni 1.24 2.45 -1.58; Ni -1.24 -2.45 -1.58; Ni 1.24 -2.45 -1.58; Ni 0.00 1.27 -3.37; Ni 0.00 -1.27 -3.37; Ni 3.80 0.00 -1.68; Ni -3.80 0.00 -1.68"}, "saddle of the exchange": {"energy_over_the_lowest_site_eV": 0.976, "nearest_neighbours_A": "1 Ni at 2.28, 1 Ni at 2.31, 1 Ni at 2.61", "height_over_the_clean_slab's_outermost_atom_A": 1.32, "most_displaced_atom_of_the_slab": "Ni, by 1.12 Å, with its neighbours 1 Ni at 2.23, 1 Ni at 2.27, 1 Ni at 2.30, 1 Ni at 2.51, 1 Ni at 2.68 Å", "adatom's_Bader_charge_e": 1.24, "adatom's_Hirshfeld_moment_muB_along_the_top_layer's": -0.28, "change_in_the_work_function_eV": -0.83, "adatom's_rough_share_of_the_motion_along_the_path": 0.26, "atoms_around_the_adatom_A": "Zr 0.00 0.00 0.00; Ni 1.71 -0.42 -1.44; Ni -1.97 -0.25 -1.18; Ni -0.94 2.09 -1.26; Ni 1.58 2.07 -1.28; Ni -0.89 -2.66 -1.23; Ni 0.31 0.86 -3.00; Ni 0.33 -1.63 -3.03; Ni 1.61 -2.86 -1.30; Ni -2.18 0.91 -3.18; Ni -2.17 -1.66 -3.09; Ni -3.40 1.96 -1.30"}, "end of the exchange": {"nearest_neighbours_A": "1 Ni at 2.55, 2 Ni at 2.57, 2 Ni at 2.66, 1 Ni at 2.73, 2 Ni at 2.75, 1 Ni at 2.84", "height_over_the_clean_slab's_outermost_atom_A": 0.43, "most_displaced_atom_of_the_slab": "Ni, by 2.70 Å, with its neighbours 1 Ni at 2.33, 1 Ni at 2.44, 1 Ni at 2.45, 1 Zr at 2.55 Å", "place": "in the place of the atom that it pushed out", "adatom's_Bader_charge_e": 1.45, "adatom's_Hirshfeld_moment_muB_along_the_top_layer's": -0.28, "change_in_the_work_function_eV": -0.37, "atoms_around_the_adatom_A": "Zr 0.00 0.00 0.00; Ni -1.56 1.54 1.30; Ni -0.07 -2.53 -0.45; Ni 2.53 0.08 -0.46; Ni -0.12 2.64 -0.36; Ni -2.64 0.12 -0.36; Ni 1.19 -1.19 -2.15; Ni -1.32 -1.16 -2.12; Ni 1.16 1.32 -2.12; Ni -1.33 1.33 -2.12; Ni 2.41 -2.41 -0.42; Ni -2.56 -2.40 -0.42; Ni 2.40 2.56 -0.42; Ni -2.64 2.64 -0.45; Ni -0.08 0.08 -3.92"}}, "in_the_other_searches": {"r²SCAN+rVV10": {"lowest site": {"place": "a fourfold hollow", "nearest_neighbours_A": "2 Ni at 2.39, 2 Ni at 2.40", "size_of_the_adatom's_moment_muB": 0.47}, "saddle of the easiest hop": {"place": "a bridge", "nearest_neighbours_A": "2 Ni at 2.21", "size_of_the_adatom's_moment_muB": 0.54}}}, "clean_surface": {"work_function_eV": {"RPBE": 4.72, "r²SCAN+rVV10": 5.06}, "top_layer's_d_band_centre_from_the_Fermi_level_eV": {"RPBE": {"Ni": -1.35}}, "largest_Hirshfeld_moment_of_an_atom_muB": {"RPBE": 0.75, "r²SCAN+rVV10": 0.79}}, "free_atom": {"moment_muB": {"RPBE": 2.0, "r²SCAN+rVV10": 4.0}, "note": "Each is that method's lowest state, while the real atom has 2 unpaired electrons (by ASE's table)."}, "notes_on_the_results": {"doubts": ["The search met a structure in which the atom has gone beneath the surface, or displaced or reacted with its atoms, and which is 0.29 eV lower in r²SCAN+rVV10. So any barriers are those of a metastable adatom, and the barrier to that structure, which wasn't calculated, may be lower."]}, "run_times": ["r²SCAN+rVV10 relaxation of a bulk metal in the DFT code (1 atoms): 9 s on 8 vCPUs (AMD EPYC).", "r²SCAN+rVV10 relaxation of a clean slab (80 atoms): 512 s on 16 vCPUs (AMD EPYC).", "RPBE relaxation of a bulk metal in the DFT code (1 atoms): 8 s on 8 vCPUs (AMD EPYC).", "RPBE relaxation of a clean slab, 2 runs (80 atoms): 27 to 224 s each on 16 vCPUs (AMD EPYC).", "search for sites and paths on the learned potential PET-OMat-S v1.0.0 (81 atoms): 106 s on 8 vCPUs (Intel Xeon).", "RPBE single points that steer the search in the DFT code, 6 runs (81 atoms): 13 to 27 s each on one H100.", "search for sites and paths on the learned potential PET-OMat-S v1.0.0, corrected to the DFT points so far, 10 runs (81 atoms): 84 to 206 s each on 8 vCPUs (AMD EPYC, Intel Xeon).", "RPBE points that settle a minimum, and its search for lower states, in the DFT code, 2 runs (81 atoms): 39 to 53 s each on one H100.", "RPBE points that settle a saddle, and its search for lower states, in the DFT code, 2 runs (81 atoms): 39 to 40 s each on one H100.", "RPBE single point of a clean slab, with the search for lower states, in the DFT code (80 atoms): 217 s on 16 vCPUs (AMD EPYC).", "RPBE states of a free atom in the DFT code (1 atoms): 22 s on 8 vCPUs (AMD EPYC).", "RPBE single points for the adatom's vibrations in the DFT code, 2 runs (81 atoms): 28 to 29 s each on one H100.", "r²SCAN+rVV10 single point of a clean slab, with the search for lower states, in the DFT code (80 atoms): 424 s on 16 vCPUs (AMD EPYC).", "r²SCAN+rVV10 states of a free atom in the DFT code (1 atoms): 112 s on 8 vCPUs (AMD EPYC).", "r²SCAN+rVV10 points that settle a minimum, and its search for lower states, in the DFT code, 2 runs (81 atoms): 46 to 71 s each on one H100.", "r²SCAN+rVV10 points that settle a saddle, and its search for lower states, in the DFT code, 3 runs (81 atoms): 87 to 147 s each on one H100.", "r²SCAN+rVV10 single points that steer the search in the DFT code, 2 runs (81 atoms): 22 to 48 s each on one H100."]}